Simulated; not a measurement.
{"formula": "Sr2LaTe3", "space_group": "P-3m1", "property": "Bader charges", "method": {"name": "r²SCAN+rVV10, with Bader's analysis of the density", "program": "our DFT code", "known_error": "In our tests on over 100 crystals, our DFT code's and VASP's mean charges of an element differed by 0.01 e in the median, and by about 0.3 e at most, in perchlorates, where our DFT code's match a calculation with all the electrons."}, "notes": ["A Bader charge is not an oxidation state: in a salt it's usually smaller, and in an alloy it also counts how the atoms share the space.", "Our own script averages the atoms' charges, and gives any maximum of the density on a bond between two like atoms of a non-metal or metalloid to those atoms.", "Electrons between the atoms, as in an electride, count as an atom's unless the density has a maximum there.", "The values leave out spin–orbit coupling."], "structure": {"cell": {"a": 4.627, "c": 11.525}, "sites": [["Sr", "2d", "1/3", "2/3", 0.3324], ["La", "1a", 0, 0, 0], ["Te", "1b", 0, 0, 0.5], ["Te", "2d", "1/3", "2/3", 0.8367]], "relaxed_in": "r²SCAN+rVV10", "starting_structure": "a calculated one from the Open Quantum Materials Database"}, "values": {"mean_charges_e": {"Sr": 1.45, "La": 1.57, "Te": -1.49}, "mean_basin_volumes_Å3": {"Sr": 20.4, "La": 25.3, "Te": 49.2}}, "ground_state": {"method": "r²SCAN+rVV10", "program": "our DFT code", "energy_above_hull_meV_per_atom": 30, "magnetic_order": "none"}, "run_times": {"this_property": ["Our DFT code, r²SCAN+rVV10 single point with Bader charges (6 atoms, 540 k-points): 43 s on 4 vCPUs (Intel Xeon)."]}}